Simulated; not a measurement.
{"title": "On fluorinated β-Ga₂O₃(010), with 11.6 F per nm², one Ga atom takes 3 SCH₃ in exchange for the surface's halide", "sort": "ligand exchange", "process": "A model of a step in thermal atomic layer etching. Materials and reagents are varied systematically, so this pair needn't be a known or workable etch.", "surface": "fluorinated β-Ga₂O₃(010), with 11.6 F per nm². The reacting atom is one of the top Ga atoms, chosen for its bonds to F. It starts with 3 F and 2 O as neighbours, of which no F is terminal.", "notation": "Each energy is that of its equation's right side less the left, so it's negative where energy is released. What isn't in square brackets is a gas.", "series": [{"series": "On fluorides and fluorinated surfaces, a metal atom takes 3 SCH₃ in exchange for the surface's halide", "what_changes": "the surface", "here": "fluorinated β-Ga₂O₃(010), with 11.6 F per nm²"}, {"series": "On fluorinated β-Ga₂O₃(010), with 11.6 F per nm², one Ga atom takes 3 of an anionic ligand in exchange for the surface's halide", "what_changes": "the ligand", "here": "SCH₃"}, {"series": "On fluorinated β-Ga₂O₃(010), with 11.6 F per nm², one Ga atom takes one SCH₃ after another", "what_changes": "their number", "here": 3}, {"series": "On fluorides and fluorinated surfaces, a metal atom takes as many SCH₃ as its valence", "what_changes": "the surface", "here": "fluorinated β-Ga₂O₃(010), with 11.6 F per nm²"}], "method": {"slab": "The slab was cut from the bulk crystal, with 6 planes, of which the lowest 2 are held. Some of the top layer's O were each exchanged for two F, at places that were sought with the learned potential PET-MAD and ranked in r²SCAN+rVV10. Its back has the same ending, which is held too. For this record DFT relaxed all but the 48 held atoms of the slab's 136 (Ga₄₈O₅₆F₃₂), in a periodic cell of 11.59 by 12.21 Å at 104° (1.37 nm²) that is 30 Å high.", "dft": "Plane-wave PAW DFT in our DFT code, with a cutoff of 570 eV (around which the plane waves fade out), the Γ point alone, Gaussian smearing of 0.02 eV and a dipole correction. Each gas is one molecule in a box, at the same cutoff. Structures were converged on r²SCAN+rVV10's own forces, to 0.03 eV/Å unless a doubt says otherwise, by our optimiser, in which a learned potential only chooses the next point. Each energy is then a single point with a search for lower electronic states, magnetic ones included. The values in HSE06-D3(BJ), rev-vdW-DF2, RPBE and ωB97M-V are such single points on r²SCAN+rVV10's structures, and not those methods' own minima or saddles. RPBE has no dispersion term, so can put a state that dispersion binds, as it does a large adsorbed molecule, far too high.", "search": "Each changed surface was searched with the potential PET-MAD-S 1.6, learned from r²SCAN without spin, with D3(BJ) added, in 432 to 624 relaxations from random starts, short hot dynamics, ligands placed anew and hops of anions. Only forms in which every ligand is whole and bonded to the reacting atom, and no other metal atom has moved by over 1.6 Å, were counted. Those counts include a deeper search, from new starts and with more moves of anions, for the surface with 2 SCH₃ on its Ga atom and 2 F fewer, the surface with 3 SCH₃ on its Ga atom and 3 F fewer and the surface without its Ga atom and 3 F. The vacancy was also searched without the limit on moves. Molecules' shapes and spins were searched with the learned potential OrbMol-v2. DFT relaxed the lowest one or few of each, and its own lowest is given. A lower form may exist."}, "known_errors": ["This sort missed our check against the temperatures at which chlorosilanes and TiCl₄ begin to etch fluoride powders, which tests only an order. Over 17 cases, the energy of an atom's whole removal from one flat face in r²SCAN+rVV10 put 28 of 38 like pairs (74%) in the measured order, where the mark was 75% and chance gives 50%. Those cases rest on seven slabs, and no other ligand or sort of surface was tested.", "A search with twice the effort and another seed led DFT to a form of one of the changed surfaces over 0.1 eV lower in 11 of 46 repeated cases (by up to 1.33 eV). Those repeats were made without any deeper search. On halides, slabs with 1.5 to 2.1 times the atoms changed 12 cases' energies by 0.076 eV on average (2.1% of their mean size), and by at most 0.22. VASP, on the same structures and where it found the same total moments, changed 26 cases' energies by 0.035 eV on average (1.3% of their mean size), and by at most 0.18. A finer k-mesh changed 24 cases' energies by 0.007 eV on average (0.2% of their mean size), and by at most 0.08.", "With two or more ligands on the atom, one search alone can miss a far lower form. ", "Molecules and crystals passed our check of the changes between like cases, against measured or tabulated enthalpies, which include the vibrations that these energies lack. r²SCAN+rVV10's mean errors, with their shares of the enthalpies' mean size, were 0.17 eV (5%) for 19 sublimations of halides, 0.10 eV (9%) for 13 gaseous dimers and adducts, 0.31 eV (33%) for 9 gas reactions that each exchange two to four F for Cl (half of it from InF₃ alone) and 0.33 eV (35%) for 4 reactions that form gaseous acetylacetonates. In the first two groups its values mostly lie above the enthalpies. On r²SCAN+rVV10's structures the four shares were 4, 8, 50 and 52% in HSE06-D3(BJ); 11, 10, 39 and 46% in rev-vdW-DF2; 43, 42, 41 and 53% in RPBE; 4, 5, 35 and 24% in ωB97M-V.", "Energies are electronic ones, extrapolated to no smearing, with no zero-point, thermal or entropy terms and no spin–orbit coupling. They hold for this slab and coverage, and the slab's size wasn't varied for this case.", "These are differences between minima. No barrier was calculated, nor any decomposition of the ligands, and each gas is the one written molecule, though some would condense or form larger ones."], "values": [{"quantity": "energy to take up the last ligand from its acid", "definition": "[the surface with 2 SCH₃ on its Ga atom and 2 F fewer] + CH₃SH → [the surface with 3 SCH₃ on its Ga atom and 3 F fewer] + HF", "eV": {"r²SCAN+rVV10": 0.2, "HSE06-D3(BJ)": -0.12, "rev-vdW-DF2": 0.17, "RPBE": 0.87, "ωB97M-V": 0.17}, "agreement": "The 4 methods with dispersion disagree on the sign, and span 0.32 eV, or 160% of r²SCAN+rVV10's value. RPBE, without dispersion, has the same sign as r²SCAN+rVV10."}, {"quantity": "energy for the atom to leave with its ligands", "definition": "[the surface with 3 SCH₃ on its Ga atom and 3 F fewer] → [the surface without its Ga atom and 3 F] + Ga(SCH₃)₃", "eV": {"r²SCAN+rVV10": 5.31, "HSE06-D3(BJ)": 5.17, "rev-vdW-DF2": 4.46, "RPBE": 1.39, "ωB97M-V": 5.29}, "agreement": "The 4 methods with dispersion agree on the sign, and span 0.85 eV, or 16% of r²SCAN+rVV10's value. RPBE, without dispersion, has the same sign as r²SCAN+rVV10."}, {"quantity": "energy for the atom to leave as its plain halide", "definition": "[the starting surface] → [the surface without its Ga atom and 3 F] + GaF₃", "eV": {"r²SCAN+rVV10": 4.97, "HSE06-D3(BJ)": 4.35, "rev-vdW-DF2": 3.98, "RPBE": 2.21, "ωB97M-V": 4.9}, "agreement": "The 4 methods with dispersion agree on the sign, and span 0.99 eV, or 20% of r²SCAN+rVV10's value. RPBE, without dispersion, has the same sign as r²SCAN+rVV10."}, {"quantity": "energy of the whole removal from this site", "definition": "[the starting surface] + 3 CH₃SH → [the surface without its Ga atom and 3 F] + Ga(SCH₃)₃ + 3 HF", "eV": {"r²SCAN+rVV10": 4.5, "HSE06-D3(BJ)": 3.65, "rev-vdW-DF2": 3.47, "RPBE": 1.91, "ωB97M-V": 4.47}, "agreement": "The 4 methods with dispersion agree on the sign, and span 1.03 eV, or 23% of r²SCAN+rVV10's value. RPBE, without dispersion, has the same sign as r²SCAN+rVV10."}, {"quantity": "energy of the vacancy's healing", "definition": "[the surface without its Ga atom and 3 F] → [the surface without its Ga atom and 3 F, with its other metal atoms free to change sites]", "eV": {"r²SCAN+rVV10": -1.22, "HSE06-D3(BJ)": -1.05, "rev-vdW-DF2": -0.94, "RPBE": -0.64, "ωB97M-V": -1.12}, "agreement": "The 4 methods with dispersion agree on the sign, and span 0.28 eV, or 23% of r²SCAN+rVV10's value. RPBE, without dispersion, has the same sign as r²SCAN+rVV10."}], "notes": ["In the search for the surface with 2 SCH₃ on its Ga atom and 2 F fewer, the learned potential met a form 0.18 eV below its own lowest, in which a ligand was no longer bonded to the reacting atom, and which DFT didn't calculate. That form was passed over, so the state may be metastable.", "With 2 SCH₃, a ligand is mainly bonded to a neighbouring Ga atom.", "In the search for the surface with 3 SCH₃ on its Ga atom and 3 F fewer, the learned potential met a form 0.51 eV below its own lowest, in which a ligand was no longer bonded to the reacting atom, and which DFT didn't calculate. That form was passed over, so the state may be metastable.", "With 3 SCH₃, a ligand is mainly bonded to a neighbouring Ga atom.", "The energies of leaving and removal are to the vacancy at the atom's own site. Adding the energy of healing gives them once its neighbours have moved."], "states": {"about": "All of these are r²SCAN+rVV10's, unless a key names another method. An atom's number is its place in the cell, and a bonded neighbour is any atom within about 1.3 times the sum of the covalent radii. A slab's gap and edges are those of the whole thin slab at its k-points, surface states and underside included, so they aren't the material's own. Where a molecule has no bound empty level, its LUMO is a state of its box. The dipole is the whole cell's, and is positive where its positive end is on top. Numbers differ from state to state. Positions are those of the reacting atom, its ligands and their bonded neighbours, or of the atoms around a vacancy, with the vacuum along +z.", "each": [{"state": "the starting surface", "formula": "Ga₄₈O₅₆F₃₂", "bonded_neighbours_Å": {"Ga125": "O102 1.85, O116 1.87, F109 1.93, F131 1.94, F129 1.98"}, "bonds_that_tie_it_to_the_surface_Å": {"Ga125": [1.85, 1.87, 1.93, 1.94, 1.98]}, "bader_charges_e": {"Ga125": 2.11}, "gap_eV": {"r²SCAN+rVV10": 3.34, "HSE06-D3(BJ)": 4.58}, "band_edges_from_the_vacuum_eV": {"r²SCAN+rVV10": {"highest_filled": -8.92, "lowest_empty": -5.59}, "HSE06-D3(BJ)": {"highest_filled": -9.83, "lowest_empty": -5.24}}, "dipole_e_Å": 0.0, "positions_Å": "O102 4.33 -0.01 13.62; F109 5.69 2.14 14.81; O116 2.88 2.11 14.84; Ga125 4.26 0.91 15.23; F129 5.79 0.00 16.08; F131 2.89 0.00 16.27"}, {"state": "the surface with 2 SCH₃ on its Ga atom and 2 F fewer", "formula": "Ga₄₈C₂H₆S₂O₅₆F₃₀", "other_starts_relaxed_by_dft_lie_higher_by_eV": [0.0, 0.0, 0.22], "bonded_neighbours_Å": {"Ga125": "O116 1.87, O102 1.94, F109 2.02, F130 2.02, S140 2.39, S135 2.81"}, "bonds_that_tie_it_to_the_surface_Å": {"Ga125": [1.87, 1.94, 2.02, 2.02]}, "ligands'_bonds_to_metal_atoms_Å": ["SCH₃: S135–Ga118 2.25, S135–Ga125 2.81", "SCH₃: S140–Ga125 2.39, S140–Ga126 2.35"], "rise_from_its_starting_place_Å": 0.16, "bader_charges_e": {"Ga125": 1.88, "S135": -0.44, "S140": -0.41, "sum over the ligands": -0.6}, "gap_eV": {"r²SCAN+rVV10": 2.27, "HSE06-D3(BJ)": 3.13}, "dipole_e_Å": 0.67}, {"state": "the surface with 3 SCH₃ on its Ga atom and 3 F fewer", "formula": "Ga₄₈C₃H₉S₃O₅₆F₂₉", "other_starts_relaxed_by_dft_lie_higher_by_eV": [0.0], "bonded_neighbours_Å": {"Ga124": "O102 1.90, O115 1.92, S144 2.32, S139 2.37, S134 2.67"}, "bonds_that_tie_it_to_the_surface_Å": {"Ga124": [1.9, 1.92]}, "ligands'_bonds_to_metal_atoms_Å": ["SCH₃: S134–Ga124 2.67, S134–Ga125 2.26", "SCH₃: S139–Ga124 2.37, S139–Ga126 2.30", "SCH₃: S144–Ga97 2.49, S144–Ga124 2.32"], "rise_from_its_starting_place_Å": 0.21, "bader_charges_e": {"Ga124": 1.64, "S134": -0.47, "S139": -0.43, "S144": -0.56, "sum over the ligands": -1.0}, "gap_eV": {"r²SCAN+rVV10": 2.43, "HSE06-D3(BJ)": 3.28}, "band_edges_from_the_vacuum_eV": {"r²SCAN+rVV10": {"highest_filled": -6.86, "lowest_empty": -4.43}, "HSE06-D3(BJ)": {"highest_filled": -7.37, "lowest_empty": -4.1}}, "dipole_e_Å": 0.8, "positions_Å": "Ga97 7.29 1.88 13.60; O102 4.34 0.03 13.73; O115 2.78 2.06 14.82; Ga124 4.11 0.83 15.44; Ga125 7.41 -1.00 15.31; Ga126 1.45 -0.96 15.25; S134 5.90 -0.49 16.90; C135 5.26 -2.12 17.43; H136 6.05 -2.86 17.36; H137 4.94 -2.00 18.46; H138 4.41 -2.41 16.82; S139 2.61 -0.08 17.03; C140 1.72 1.38 17.65; H141 1.31 1.96 16.83; H142 0.93 1.02 18.30; H143 2.43 1.98 18.21; S144 5.72 2.51 15.43; C145 6.58 2.68 17.03; H146 7.00 3.69 17.06; H147 5.84 2.58 17.81; H148 7.37 1.95 17.12"}, {"state": "CH₃SH", "formula": "CH₄S", "bonded_neighbours_Å": {"H1": "S2 1.34"}, "bader_charges_e": {"H1": -0.06, "S2": 0.02}}, {"state": "HF", "formula": "HF", "bonded_neighbours_Å": {"H1": "F2 0.92"}, "bader_charges_e": {"H1": 0.72, "F2": -0.72}}, {"state": "the surface without its Ga atom and 3 F", "formula": "Ga₄₇O₅₆F₂₉", "other_starts_relaxed_by_dft_lie_higher_by_eV": [0.31], "bonded_neighbours_Å": {"Ga125": "F129 1.74, O103 1.90, O102 1.94, O115 1.96, O113 2.07", "O115": "Ga117 1.78, Ga99 1.89, Ga125 1.96", "O102": "Ga81 1.84, Ga98 1.87, Ga125 1.94", "Ga117": "F131 1.72, F110 1.94, O115 1.78, O90 1.88", "F129": "Ga125 1.74", "F127": "Ga124 1.72", "Ga97": "O112 1.91, O101 1.92, O85 1.93, O105 2.07, O73 2.13, F110 1.94", "Ga124": "F127 1.72, F109 1.87, O114 1.83, O101 1.87"}, "gap_eV": {"r²SCAN+rVV10": 3.19, "HSE06-D3(BJ)": 4.46}, "dipole_e_Å": -0.48, "positions_Å": "Ga97 4.27 13.74 13.60; O102 1.35 11.76 13.66; O115 -0.17 13.72 14.86; Ga117 1.11 14.94 15.05; Ga124 4.48 10.82 15.21; Ga125 -0.06 11.77 14.98; F127 4.19 11.77 16.62; F129 -0.16 11.69 16.72"}, {"state": "Ga(SCH₃)₃", "formula": "GaC₃H₉S₃", "other_starts_relaxed_by_dft_lie_higher_by_eV": [0.14], "bonded_neighbours_Å": {"Ga1": "S7 2.18, S2 2.18, S12 2.18"}, "bader_charges_e": {"Ga1": 1.21, "S2": -0.45, "S7": -0.45, "S12": -0.45}, "homo_lumo_gap_eV": {"r²SCAN+rVV10": 4.81, "HSE06-D3(BJ)": 5.46}, "positions_Å": "Ga1 8.59 9.71 8.13; S2 10.27 9.51 6.76; C3 11.11 11.11 7.05; H4 11.98 11.12 6.41; H5 11.42 11.20 8.09; H6 10.46 11.94 6.79; S7 7.14 8.10 8.32; C8 7.84 6.91 7.12; H9 7.18 6.04 7.13; H10 7.85 7.33 6.12; H11 8.84 6.60 7.41; S12 8.37 11.52 9.33; C13 6.84 11.11 10.25; H14 6.63 11.96 10.88; H15 6.01 10.95 9.57; H16 6.99 10.23 10.87"}, {"state": "GaF₃", "formula": "GaF₃", "bonded_neighbours_Å": {"Ga1": "F4 1.72, F2 1.72, F3 1.72"}, "bader_charges_e": {"Ga1": 2.07, "F4": -0.69}}, {"state": "the surface without its Ga atom and 3 F, with its other metal atoms free to change sites", "formula": "Ga₄₇O₅₆F₂₉", "other_starts_relaxed_by_dft_lie_higher_by_eV": [0.27, 0.5], "bonded_neighbours_Å": {"Ga124": "O112 1.88, O114 1.89, O102 1.91, O103 1.95, F127 1.94", "O114": "Ga116 1.81, Ga124 1.89, Ga99 1.94", "O102": "Ga81 1.82, Ga98 1.89, Ga124 1.91", "Ga116": "F130 1.72, F126 1.92, O114 1.81, O90 1.85", "F127": "Ga125 1.87, Ga124 1.94", "Ga97": "O85 1.89, O111 1.89, O101 1.93, O105 2.02, O73 2.20, F126 1.94", "Ga98": "O86 1.87, O112 1.88, O102 1.89, O107 1.96, O74 1.98", "Ga125": "F128 1.86, F127 1.87, F110 1.90, F109 1.90, O103 2.02, O104 2.03"}, "gap_eV": {"r²SCAN+rVV10": 3.37, "HSE06-D3(BJ)": 4.61}, "dipole_e_Å": -0.31}]}, "run_times": ["r²SCAN+rVV10 relaxation in our DFT code, with the learned potential PET-MAD choosing the steps, 14 runs (132 to 148 atoms): 33 to 264 s each on 16 vCPUs (AMD EPYC, Intel Xeon).", "r²SCAN+rVV10 single point in our DFT code, with a search for lower electronic states, 14 runs (132 to 148 atoms): 56 to 258 s each on 16 vCPUs (AMD EPYC, Intel Xeon).", "search for low forms with the learned potential PET-MAD and D3(BJ), 7 runs (132 to 148 atoms): 1,942 to 3,983 s each on 16 vCPUs (AMD EPYC, Intel Xeon).", "search for low forms with the learned potential PET-MAD and D3(BJ), 3 runs (132 to 136 atoms): 1,759 to 1,982 s each on 32 vCPUs (AMD EPYC, Intel Xeon).", "rev-vdW-DF2 single point in our DFT code, with a search for lower electronic states, 5 runs (132 to 148 atoms): 44 to 235 s each on 16 vCPUs (AMD EPYC, Intel Xeon).", "RPBE single point in our DFT code, with a search for lower electronic states, 5 runs (132 to 148 atoms): 32 to 104 s each on 16 vCPUs (AMD EPYC, Intel Xeon).", "HSE06-D3(BJ) single point in our DFT code, with a search for lower electronic states, 3 runs (132 to 136 atoms): 14 to 20 s each on one H200.", "ωB97M-V single point in our DFT code, with a search for lower electronic states, 3 runs (132 to 136 atoms): 28 to 46 s each on one H200.", "HSE06-D3(BJ) single point in our DFT code, with a search for lower electronic states (144 atoms): 376 s on 16 vCPUs (AMD EPYC).", "ωB97M-V single point in our DFT code, with a search for lower electronic states (144 atoms): 3,182 s on 16 vCPUs (Intel Xeon).", "HSE06-D3(BJ) single point in our DFT code, with a search for lower electronic states (148 atoms): 20 s on one H100.", "ωB97M-V single point in our DFT code, with a search for lower electronic states (148 atoms): 42 s on one H100.", "search for a molecule's low forms with the learned potential OrbMol-v2, 4 runs (2 to 16 atoms): 11 to 90 s each on 8 vCPUs (AMD EPYC).", "r²SCAN+rVV10 relaxation of a molecule in our DFT code, with the learned potential OrbMol-v2 choosing the steps, 5 runs (2 to 16 atoms): 12 to 49 s each on 16 vCPUs (AMD EPYC, Intel Xeon).", "r²SCAN+rVV10 single point of a molecule in our DFT code, with a search for lower electronic states, 4 runs (2 to 16 atoms): 29 to 68 s each on 8 vCPUs (AMD EPYC).", "rev-vdW-DF2 single point of a molecule in our DFT code, with a search for lower electronic states, 4 runs (2 to 16 atoms): 18 to 89 s each on 8 vCPUs (AMD EPYC).", "RPBE single point of a molecule in our DFT code, with a search for lower electronic states, 4 runs (2 to 16 atoms): 9 to 54 s each on 8 vCPUs (AMD EPYC).", "HSE06-D3(BJ) single point of a molecule in our DFT code, with a search for lower electronic states, 3 runs (2 to 6 atoms): 19 to 25 s each on 8 vCPUs (AMD EPYC).", "ωB97M-V single point of a molecule in our DFT code, with a search for lower electronic states, 3 runs (2 to 6 atoms): 61 to 85 s each on 8 vCPUs (AMD EPYC).", "r²SCAN+rVV10 single point of a molecule in our DFT code, with a search for lower electronic states (16 atoms): 70 s on 16 vCPUs (Intel Xeon).", "HSE06-D3(BJ) single point of a molecule in our DFT code, with a search for lower electronic states (16 atoms): 134 s on 16 vCPUs (Intel Xeon).", "ωB97M-V single point of a molecule in our DFT code, with a search for lower electronic states (16 atoms): 266 s on 16 vCPUs (Intel Xeon)."]}